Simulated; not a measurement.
{"formula": "YAgGe", "space_group": "F-43m", "property": "lattice thermal conductivity", "of": {"temperature_K": 300}, "method": {"name": "the phonons' Boltzmann equation with three-phonon, four-phonon and isotope scattering but none by electrons, and wave-like tunnelling between branches, on forces from r²SCAN", "program": "The DFT code, phono3py 4.13 and FourPhonon 1.3, with our own scripts for the force constants", "known_error": "In our test of r²SCAN near 300 K on 44 crystals that are bonded in three dimensions, it lay typically 13% above single crystals' measured values and 50% above polycrystals', and one in ten was off by a factor of 2. None of those was a metal or a magnet, or held hydrogen."}, "notes": ["The crystal is taken as perfectly ordered, and any mixing of its elements on one kind of site, as in a solid solution, would usually lower the conductivity, and greatly if their masses differ widely.", "The conductivity is a mean over directions, for the perfect lattice as it is at 0 K, whether or not that survives to this temperature.", "The force constants were fitted to the forces in 78 randomly displaced supercells, without the long-range forces of Born charges, which need a gap.", "In r²SCAN the crystal has no gap, or one of under 0.1 eV. Heat that electrons carry, which is most of a good metal's, is left out, and so is their scattering of phonons. In our test, InAs, InSb and black phosphorus, whose calculated gaps are under 0.1 eV, came within 13% of their measured conductivities. Cu, TiC and θ-TaN came within 15% of the lattice's part in published calculations that have that scattering, but W was 4 times as high. Al was about 2 to 3.5 times as high as published even without it. TiN, HfN, TaC and NbC, which were checked for their high values, were 4 to 9 times as high as published lattice parts.", "The strongest bonds set the cubic forces' share, which says little of a loosely held atom.", "The carriers' medians are weighted by the heat that each mode carries, and that of the free path needn't be the product of the other two. These medians follow whichever modes still carry the heat, so more scattering can raise them.", "Branches are counted from the lowest at each wavevector.", "The phonons' mesh has 4,913 wavevectors, and a listed mode's share of the heat is that of all its equivalent wavevectors together. The modes nearest Γ also stand for the longer waves that the mesh misses, so their shares, and those of the lowest frequencies, depend on the mesh.", "Tunnelling between branches is in the conductivity, and is left out of the shares of the heat and of the medians.", "The heat capacity and the diffusivity too are the vibrations' alone.", "The supercells' electrons are smeared by 0.2 eV, which weakens any anomaly that comes from the Fermi surface.", "Wavevectors q are in the reciprocal axes of the conventional cell."], "caution": "The crystal's structure or ground state is in some doubt; see the notes after the results.", "structure": {"cell": {"a": 6.483}, "sites": [["Y", "4a", 0, 0, 0], ["Ag", "4c", 0.25, 0.25, 0.25], ["Ge", "4b", 0.5, 0.5, 0.5]], "relaxed_in": "r²SCAN", "starting_structure": "a guess, made by putting other elements into a known structure and scaling its cell"}, "values": {"conductivity_W_per_m_K": 4.2, "isotopically_pure_conductivity_W_per_m_K": 4.3, "conductivity_in_100_nm_grains_W_per_m_K": 2.2, "frequency_below_which_heat_is_carried_in_100_nm_grains_cm-1": {"50%": 50, "90%": 143}, "percent_of_heat_by_the_lowest_three_branches_in_100_nm_grains": 86, "lattice_thermal_diffusivity_mm2_per_s": 2.4, "isochoric_heat_capacity_MJ_per_m3_K": 1.76, "heat_carriers": {"median_free_path_nm": 88, "median_speed_km_per_s": 2.3, "median_lifetime_ps": 30, "percent_of_heat_capacity_that_carries_half_the_heat": 0.45}, "frequency_below_which_heat_is_carried_cm-1": {"50%": 32, "90%": 99}, "percent_of_heat_by_frequency_cm-1": {"0 to 20": 10, "20 to 40": 50, "40 to 60": 19, "60 to 80": 8, "80 to 100": 4, "100 to 120": 2, "120 to 140": 1, "140 to 160": 4, "over 160": 2}, "percent_of_heat_by_branch": {"1": 22, "2": 24, "3": 47, "4": 1, "5": 1, "6": 3, "7 to 9": 2}, "modes_that_carry_the_most_heat": [{"branch": 3, "at": "q = (1/17, 1/17, 1/17)", "equivalent_wavevectors": 8, "frequency_cm-1": 23, "speed_km_per_s": 4.4, "lifetime_ps": 160, "percent_of_heat": 13.4}, {"branch": 3, "at": "q = (2/17, 0, 0)", "equivalent_wavevectors": 6, "frequency_cm-1": 25, "speed_km_per_s": 4.0, "lifetime_ps": 160, "percent_of_heat": 8.0}, {"branch": 3, "at": "q = (3/17, 1/17, 1/17)", "equivalent_wavevectors": 24, "frequency_cm-1": 42, "speed_km_per_s": 4.1, "lifetime_ps": 25, "percent_of_heat": 4.0}, {"branch": 3, "at": "q = (2/17, 2/17, 0)", "equivalent_wavevectors": 12, "frequency_cm-1": 37, "speed_km_per_s": 4.2, "lifetime_ps": 41, "percent_of_heat": 3.6}, {"branch": 2, "at": "q = (3/17, 1/17, 1/17)", "equivalent_wavevectors": 24, "frequency_cm-1": 23, "speed_km_per_s": 2.1, "lifetime_ps": 75, "percent_of_heat": 3.2}, {"branch": 1, "at": "q = (3/17, 1/17, 1/17)", "equivalent_wavevectors": 24, "frequency_cm-1": 21, "speed_km_per_s": 2.1, "lifetime_ps": 72, "percent_of_heat": 3.0}, {"branch": 2, "at": "q = (2/17, 2/17, 0)", "equivalent_wavevectors": 12, "frequency_cm-1": 20, "speed_km_per_s": 2.3, "lifetime_ps": 92, "percent_of_heat": 2.5}, {"branch": 2, "at": "q = (2/17, 0, 0)", "equivalent_wavevectors": 6, "frequency_cm-1": 14, "speed_km_per_s": 2.3, "lifetime_ps": 130, "percent_of_heat": 2.2}], "heat_capacity_weighted_anharmonic_linewidth_percent_of_frequency": 1.5, "cubic_forces_at_classical_thermal_displacements_percent_of_harmonic": 16, "four_phonon_percent_of_heat_carrying_phonons_scattering": 12, "tunnelling_percent_of_conductivity": 2}, "ground_state": {"method": "r²SCAN", "program": "dft", "energy_above_hull_meV_per_atom": 209, "magnetic_order": "none"}, "notes_on_the_results": {"notes": ["The conductivity would be 14% higher without four-phonon scattering, and 1% lower in the relaxation-time approximation.", "Our own correction for the longest sound waves, which phono3py's mesh samples poorly, gives 14% of the conductivity.", "The grains' walls are taken to scatter every phonon. The conductivity in grains includes 0.07 W/(m K) of tunnelling, which was calculated again with the walls' scattering added to the modes' widths.", "By the fitted force constants, the lowest optical mode at Γ is 149 cm⁻¹, with 73% of its kinetic energy on Ge and 19% on Ag; and the lowest mode of the waves that double the cell, at L, is 55 cm⁻¹, moving the atoms mostly across the wavevector, with 55% of its kinetic energy on Ag and 37% on Y. A mode can be low because its atoms are heavy, so these shares needn't show which atom is held most loosely.", "A separate calculation of its harmonic spectrum, by frozen waves, found no imaginary mode at its own wavevectors.", "The remaining notes are on the crystal's structure and ground state.", "The crystal lies 209 meV per atom above another structure of this formula, one from the Materials Project in space group P-62m.", "The ground state's bands, in r²SCAN, touch or overlap only slightly, and that functional can close a real gap."]}, "run_times": {"this_property": ["Drawing of randomly displaced supercells: 1 s on 4 vCPUs (AMD EPYC).", "r²SCAN single point, 76 runs: from 10 s (18 atoms, 48 k-points) to 1.8 min (30 atoms, 80 k-points) on 16 vCPUs, summing to 23 min.", "r²SCAN single point, 6 runs (18 atoms, 36 k-points): 27 to 42 s each on 4 vCPUs, summing to 3.6 min.", "phono3py and FourPhonon, phonon Boltzmann transport with three-phonon scattering and randomly sampled four-phonon processes, after a fit of force constants to given forces (3 atoms, 4,913 three-phonon q-points): 84 s on 16 vCPUs (AMD EPYC).", "Together these used 6.8 vCPU-hours."]}}